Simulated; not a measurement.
{"formula": "Sn3Bi2As6", "space_group": "R3m", "property": "relaxed structure and formation energy", "method": {"name": "r²SCAN+rVV10", "program": "dft"}, "notes": ["A learned potential took the relaxation's first steps, and DFT finished it. No distortion of lower symmetry was looked for, except any that an order of spins or orbitals brings, so the crystal may be unstable against one.", "The values with spin–orbit coupling rest on a further run, with no atom moved. All the others leave it out. In our tests on four compounds of Pb, formation energies lay 0.12 eV per atom below measured enthalpies on average without the coupling, and 0.03 below with it.", "The hull is built from a list of measured and predicted phases of these elements, in the same method. Most of those were relaxed by a learned potential and then loosely by DFT, which in a few left the potential's cell as it was.", "Without spin–orbit coupling, which lowers free atoms of Tl, Pb, Bi and Po, the cohesive energy is too high.", "The states at the Fermi level are averaged over about 0.1 eV.", "A label such as Sn1 counts that element's sites, in the structure's order.", "Our list of phases has no other structure of this formula, so none was compared."], "structure": {"cell": {"a": 4.114, "c": 56.149}, "sites": [["Sn", "3a", 0, 0, 0], ["Sn", "3a", 0, 0, 0.0899], ["Sn", "3a", 0, 0, 0.277], ["Bi", "3a", 0, 0, 0.5502], ["Bi", "3a", 0, 0, 0.8191], ["As", "3a", 0, 0, 0.1799], ["As", "3a", 0, 0, 0.3667], ["As", "3a", 0, 0, 0.4475], ["As", "3a", 0, 0, 0.6393], ["As", "3a", 0, 0, 0.7211], ["As", "3a", 0, 0, 0.9116]], "relaxed_in": "r²SCAN+rVV10", "before_relaxation": {"source": "a calculated one, made by putting other elements into a structure from the Materials Project or the Crystallography Open Database and relaxing it with the learned potential PET-OMat", "space_group": "R3m", "cell": {"a": 4.13, "c": 57.537}, "sites": [["Sn", "3a", 0, 0, 0], ["Sn", "3a", 0, 0, 0.0916], ["Sn", "3a", 0, 0, 0.2767], ["Bi", "3a", 0, 0, 0.5499], ["Bi", "3a", 0, 0, 0.8194], ["As", "3a", 0, 0, 0.1809], ["As", "3a", 0, 0, 0.3686], ["As", "3a", 0, 0, 0.449], ["As", "3a", 0, 0, 0.64], ["As", "3a", 0, 0, 0.7225], ["As", "3a", 0, 0, 0.9119]]}}, "values": {"formation_energy_eV_per_atom": -0.02, "energy_above_hull_meV_per_atom": 50, "cohesive_energy_eV_per_atom": 3.1, "band_gap_eV": 0.0, "states_at_fermi_level_per_eV_per_atom": 0.18, "unenhanced_sommerfeld_coefficient_mJ_per_K2_per_mol_of_atoms": 0.41, "density_g_per_cm3": 7.41, "volume_Å3_per_atom": 24.94, "magnetic_order": "none", "formation_energy_with_spin_orbit_eV_per_atom": 0.001, "band_gap_with_spin_orbit_eV": 0.0, "states_at_fermi_level_with_spin_orbit_per_eV_per_atom": 0.23, "dimensions_of_bonding": 3, "is_polar": true, "nearest_neighbours_Å": {"As–As": 2.65, "Sn–As": 2.74, "Bi–As": 2.83}, "neighbours": {"Sn1 and Sn3": "6 As at 2.83 to 3.02 Å [SnAs₆ octahedron, angles 86 to 93°]", "Sn2": "6 As (3 at 2.74 and 3 at 3.10 Å)", "Bi1": "6 As (3 at 2.85 and 3 at 3.15 Å)", "Bi2": "6 As (3 at 2.83 and 3 at 3.20 Å)", "As1": "6 Bi (3 at 2.83 and 3 at 3.15 Å)", "As2 and As5": "3 As at 2.65 Å and 3 Sn at 3.02 to 3.10 Å", "As3": "3 Sn at 2.74 Å and 3 Bi at 3.20 Å", "As4": "6 Sn (3 at 2.83 and 3 at 2.88 Å)", "As6": "3 Bi at 2.85 Å and 3 Sn at 2.98 Å"}, "shortest_distances_of_other_pairs_Å": {"Sn–Sn": 3.95}, "lowest_mixture_of_other_formulas": [{"formula": "SnAs", "space_group": "I4mm", "share_of_atoms": 0.455, "formation_energy_eV_per_atom": -0.094, "structure_is_by_analogy": true}, {"formula": "BiAs", "space_group": "R3m", "share_of_atoms": 0.364, "formation_energy_eV_per_atom": -0.046, "structure_is_by_analogy": true}, {"formula": "SnAs3", "space_group": "R-3m", "share_of_atoms": 0.182, "formation_energy_eV_per_atom": -0.059, "structure_is_by_analogy": true}], "energy_above_that_mixture_meV_per_atom": 50}, "notes_on_the_results": {"notes": ["Through its 6 As, Sn1 shares edges with 9 Sn, and corners with 3 Sn (Sn–As–Sn 178°). Through its 6 As, Sn2 shares edges with 6 Sn and 3 Bi, and corners with 3 Bi. Through its 6 As, Sn3 shares edges with 9 Sn and 3 Bi, and corners with 3 Sn (Sn–As–Sn 178°) and 3 Bi. Through its 6 As, each Bi shares edges with 3 Sn and 9 Bi, and corners with 3 Sn and 3 Bi (Bi–As–Bi 172°).", "The formation energy is relative to grey Sn, rhombohedral Bi and grey As.", "No moments survive from a start with parallel spins.", "It has no gap, as the valence and conduction bands overlap, by at least 0.41 eV.", "With spin–orbit coupling it has no gap, as the valence and conduction bands overlap by at least 0.43 eV. Without it there is none, as they overlap by at least 0.41 eV. The two overlaps come from different k-points, so a change in them needn't all be the coupling's."], "on_the_method": {"known_error": "On compounds with a large volume per atom in our tests, it missed measured formation enthalpies by 0.06 eV per atom and volumes by 1.7% on average. Its competing phases and elements may have used any of our builds. Put on one zero, their energies agreed within 0.13 meV per atom in nine of ten, but about one magnetic run in fifty ended in another state."}}, "run_times": {"relaxation_and_ground_state": ["r²SCAN+rVV10 single point, 2 runs (11 atoms): 13 s (169 k-points, light settings) and 17 s (49 k-points, spin-polarised) on 4 vCPUs (AMD EPYC).", "r²SCAN+rVV10 single point (11 atoms, 169 k-points, spin-polarised, light settings): 8 s on 16 vCPUs (AMD EPYC).", "r²SCAN+rVV10 relaxation, 2 runs (11 atoms): 22 s (361 k-points, 6 steps) and 24 s (169 k-points, 10 steps) on 16 vCPUs (AMD EPYC).", "r²SCAN+rVV10 single point with band energies, 4 runs (11 atoms, 196 k-points): from 9 s (bands at 56 k-points) to 33 s (bands at 315 k-points) on 16 vCPUs (AMD EPYC), summing to 77 s.", "r²SCAN+rVV10 single point with density of states (11 atoms, 100 k-points, 800-point k-mesh for the density of states): 13 s on 16 vCPUs (AMD EPYC).", "r²SCAN+rVV10+SOC single point with density of states (11 atoms, 100 k-points, 800-point k-mesh for the density of states): 39 s on 16 vCPUs (AMD EPYC).", "r²SCAN+rVV10+SOC single point with band energies (11 atoms, 100 k-points, bands at 10 k-points): 18 s on 16 vCPUs (AMD EPYC).", "Together these used 56 vCPU-minutes."]}}